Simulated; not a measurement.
{"formula": "Ni31Si12", "space_group": "P321", "property": "relaxed structure and formation energy", "method": {"name": "r²SCAN", "program": "dft", "known_error": "On alloys and other crystals with few anions or none in our tests, it missed measured formation enthalpies by 0.05 eV per atom and volumes by 1.5% on average. Its competing phases and elements may have used one too. Put on one zero, their energies agreed within 0.13 meV per atom in nine of ten, but about one magnetic run in fifty ended in another state."}, "notes": ["A learned potential took the relaxation's first steps, and DFT finished it. No distortion of lower symmetry was looked for, except any that an order of spins or orbitals brings, so the crystal may be unstable against one.", "The hull is built from a list of measured and predicted phases of these elements, in the same method. Most of those were relaxed by a learned potential and then loosely by DFT, which in a few left the potential's cell as it was.", "In our tests the cohesive energies of 22 transition metals missed by 0.4 eV per atom on average, and a compound carries its elements' errors in proportion.", "The states at the Fermi level are averaged over about 0.1 eV.", "A label such as Ni1 counts that element's sites, in the structure's order.", "The formation energy is relative to ferromagnetic fcc Ni and diamond Si.", "Our list of phases has no other structure of this formula, so none was compared."], "structure": {"cell": {"a": 6.596, "c": 12.156}, "sites": [["Ni", "1a", 0, 0, 0], ["Ni", "2c", 0, 0, 0.4028], ["Ni", "2d", "1/3", "2/3", 0.0669], ["Ni", "2d", "1/3", "2/3", 0.573], ["Ni", "6g", 0.0335, 0.3577, 0.1949], ["Ni", "6g", 0.0364, 0.7022, 0.6979], ["Ni", "6g", 0.0604, 0.6921, 0.9036], ["Ni", "6g", 0.0792, 0.4127, 0.4047], ["Si", "2c", 0, 0, 0.207], ["Si", "2d", "1/3", "2/3", 0.2734], ["Si", "2d", "1/3", "2/3", 0.7748], ["Si", "3e", 0.3509, 0, 0], ["Si", "3f", 0.682, 0, 0.5]], "relaxed_in": "r²SCAN", "before_relaxation": {"source": "a measured one from the Crystallography Open Database", "space_group": "P321", "cell": {"a": 6.671, "c": 12.288}, "sites": [["Ni", "1a", 0, 0, 0], ["Ni", "2c", 0, 0, 0.4049], ["Ni", "2d", "1/3", "2/3", 0.0667], ["Ni", "2d", "1/3", "2/3", 0.5717], ["Ni", "6g", 0.034, 0.358, 0.1935], ["Ni", "6g", 0.038, 0.702, 0.6983], ["Ni", "6g", 0.064, 0.691, 0.9046], ["Ni", "6g", 0.079, 0.413, 0.4036], ["Si", "2c", 0, 0, 0.213], ["Si", "2d", "1/3", "2/3", 0.274], ["Si", "2d", "1/3", "2/3", 0.775], ["Si", "3e", 0.349, 0, 0], ["Si", "3f", 0.682, 0, 0.5]]}}, "values": {"formation_energy_eV_per_atom": -0.466, "energy_above_hull_meV_per_atom": 2, "cohesive_energy_eV_per_atom": 5.12, "band_gap_eV": 0.0, "states_at_fermi_level_per_eV_per_atom": 0.57, "unenhanced_sommerfeld_coefficient_mJ_per_K2_per_mol_of_atoms": 1.34, "density_g_per_cm3": 7.82, "volume_Å3_per_atom": 10.65, "magnetic_order": "none", "dimensions_of_bonding": 3, "is_polar": false, "nearest_neighbours_Å": {"Ni–Si": 2.22, "Ni–Ni": 2.36}, "neighbours": {"Ni1": "5 Si (3 at 2.31 and 2 at 2.52 Å) and 6 Ni at 2.54 Å", "Ni2": "7 Ni (1 at 2.36, 3 at 2.43 and 3 at 2.50 Å) and 4 Si (1 at 2.38 and 3 at 2.41 Å)", "Ni3": "4 Si (3 at 2.29 and 1 at 2.51 Å) and 9 Ni (3 at 2.52, 3 at 2.54 and 3 at 2.74 Å)", "Ni4": "4 Si (3 at 2.42 and 1 at 2.45 Å) and 9 Ni (3 at 2.52, 3 at 2.58 and 3 at 2.64 Å)", "Ni5": "4 Si at 2.22 to 2.38 Å and 8 Ni at 2.44 to 2.67 Å [anticuboctahedron]", "Ni6": "4 Si at 2.29 to 2.46 Å and 9 Ni at 2.43 to 2.78 Å", "Ni7": "5 Si at 2.30 to 2.84 Å and 8 Ni at 2.44 to 2.74 Å", "Ni8": "3 Si (1 at 2.28, 1 at 2.31 and 1 at 2.39 Å) and 8 Ni at 2.49 to 2.78 Å", "Si1": "11 Ni at 2.26 to 2.63 Å", "Si2": "10 Ni at 2.22 to 2.51 Å", "Si3 and Si5": "10 Ni at 2.28 to 2.45 Å", "Si4": "11 Ni (9 at 2.29 to 2.39 and 2 at 2.84 Å)"}, "shortest_distances_of_other_pairs_Å": {"Si–Si": 3.42}, "lowest_mixture_of_other_formulas": [{"formula": "Ni3Si", "space_group": "Pm-3m", "share_of_atoms": 0.651, "formation_energy_eV_per_atom": -0.437, "structure_is_from": "the Materials Project"}, {"formula": "Ni2Si", "space_group": "Pnma", "share_of_atoms": 0.349, "formation_energy_eV_per_atom": -0.529, "structure_is_from": "the Materials Project"}], "energy_above_that_mixture_meV_per_atom": 2}, "measured": ["Measured at an unlisted temperature: a = 6.671 Å and c = 12.288 Å (Frank and Schubert, Acta Crystallographica B 27, 916, 1971; COD 2106046). The relaxed volume is 3.3% smaller. In the measured cell, the relaxed fractional coordinates put every atom within 0.08 Å of its measured place.", "Measured: density 7.58 g/cm³ (γ, Ni31Si12 type).", "Measured: formation enthalpy -1850 kJ/mol.", "Measured: volume 11.01 Å³/atom (diffraction)."], "notes_on_the_results": {"notes": ["The relaxed crystal is itself among the listed phases, one from the Materials Project, and the Materials Project or the COD lists a sample in its space group.", "No lower state came from starting with parallel or opposed spins."]}, "run_times": {"relaxation_and_ground_state": ["The learned potential PET-OMat, first guess at the structure, which DFT may not use (43 atoms): 7 s on 4 vCPUs (AMD EPYC).", "r²SCAN single point, 17 runs: from 20 s (43 atoms, 81 k-points, light settings) to 3.1 min (86 atoms, 54 k-points, spin-polarised, light settings) on 16 vCPUs, summing to 19 min.", "r²SCAN relaxation (43 atoms, 108 k-points, 5 steps): 49 s on 16 vCPUs (Intel Xeon).", "r²SCAN single point with band energies (43 atoms, 144 k-points, bands at 69 k-points): 1.8 min on 16 vCPUs (AMD EPYC).", "Together these used 5.7 vCPU-hours."]}}